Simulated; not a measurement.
{"material": "Fm-3m LaMg₃(100) on Pnma Ni₂Ge(100)", "family": "joints between two conductors", "design": {"substrate": "Ni2Ge", "film": "LaMg3", "fit": 1}, "method": "One abrupt interface between two stoichiometric slabs in vacuum, at 0 K, with the film strained to the substrate. Indices are on the axes of each space group's standard setting. Each crystal was relaxed beforehand in r²SCAN+rVV10 in VASP. The learned potential PET-MAD ranked its faces and endings, and with D3 chose the arrangement, and but for magnetic metals and some other magnets set the film's thinning and inner displacements and each slab's far face, which DFT holds as they are. r²SCAN+rVV10 in our DFT code (PAW, 480 eV, dipole correction) relaxed up to 6 Å on each side of the interface, and the same atoms of each slab alone, for up to three pairs of endings. The values are those of the pair with the highest work of separation less the cost of its two cuts, which is the potential's less what the bare slabs gain in DFT.", "check_against_measurements": {"summary": "The works were compared with published values for 30 pairs. The 6 pairs of solid elements, whose values rest on estimated surface energies, were 0.27 J/m² off (root mean square), but the 24 of a metal on a carbide, nitride or boride, mostly measured as liquid drops and then raised by 28% (the median by which the solid metals' calculated surface energies exceed their liquids' measured surface tensions), were 1.3 J/m² too high on average, and their differences hardly beat predicting none (1.15 against 1.26 J/m²). The work functions of 41 faces, nearly all of elements, were 0.31 eV off, and 0.11 eV too low on average. Works between other compounds, and the distance, are unchecked. About a fifth of the library was added after this comparison: most of its magnets, ordered alloys and semimetals, every crystal of over 24 atoms, and those with Pr, Nd or a noble gas.", "properties": {"work of separation": {"bar": "missed, with an error in a change of 1.18 J/m², against a bar of 0.45 and 1.44 for predicting no change", "least_change_taken_as_resolved": "1.45 J/m²"}, "contact potential": {"bar": "missed, with an error in a change of 0.41 eV, against a bar of 0.30 and 0.82 for predicting no change", "least_change_taken_as_resolved": "0.45 eV"}}}, "warnings": ["Nothing tests how far the two crystals would react in time, or whether this interface could be grown. Other faces, endings or oxygen contents can give very different values."], "substrate": {"formula": "Ni2Ge", "space_group": "Pnma", "lattice_lengths_A": [5.055, 3.787, 7.165], "face": "(100)", "cells_in_the_ending": 1, "outer_planes_before_relaxing": "Ni, NiGe at 0.7 Å, NiGe at 1.3 Å, Ni at 2.1 Å", "on_the_relaxed_bare_face": "each element's outermost atom lies at a depth of 0.0 Å for Ni and 0.4 Å for Ge", "bare_work_function_eV": 4.84}, "film": {"formula": "LaMg3", "space_group": "Fm-3m", "lattice_lengths_A": [7.47, 7.47, 7.47], "face": "(100)", "cells_in_the_ending": 1, "outer_planes_before_relaxing": "LaMg, Mg₂ at 1.9 Å", "on_the_relaxed_bare_face": "each element's outermost atom lies at a depth of 0.0 Å for La and 0.3 Å for Mg", "note": "The lattice lengths are the unstrained crystal's, and the bare levels the strained film's.", "bare_work_function_eV": 3.14}, "fit": "2 cells of LaMg₃(100) on 2 of Ni₂Ge(100), with [010] along [001], in 54.3 Å² and 92 atoms; the film is strained by +1.4% and −4.1% in the plane and +1.6% along its normal", "values": {"work_of_separation_J_per_m2": 2.78, "shortest_distance_across_A": 2.64, "contact_potential_eV": -1.69}, "standard_errors": {}, "definitions": {"work_of_separation_J_per_m2": "The energy to part the interface into two relaxed slabs, with the film still strained.", "shortest_distance_across_A": "The shortest distance between an atom of the substrate and one of the film.", "contact_potential_eV": "The film's work function less the substrate's, on the bare faces that join."}, "search": ["the learned potential PET-MAD, with D3's dispersion, relaxed 32 placings of 2 pairs of endings, and has a work of separation of 2.97 J/m² for this one", "Ni₂Ge ends, before relaxing and in one cell of its face, in Ni, NiGe at 0.7 Å, NiGe at 1.3 Å, Ni at 2.1 Å", "LaMg₃ ends, before relaxing and in one cell of its face, in LaMg, Mg₂ at 1.9 Å"], "other_endings": ["in the same DFT with LaMg₃ ending in Mg₂, LaMg at 1.9 Å, which ranks 0.18 J/m² behind: contact potential −1.47 eV and work of separation 2.60 J/m², with a bare work function of 3.36 eV for LaMg₃ and Mg–Ni nearest across (its joined cell's furthest atom, of Mg, moved 0.38 Å)"], "bonding": "shortest distance across 2.64 Å (Mg–Ni, the film's atom first); contacts within 1.17 times their covalent radii and 0.7 Å of both atoms' shortest: Mg–Ni 9.2 per nm² at 2.64–2.94 Å, Mg–Ge 1.8 per nm² at 2.73 Å, La–Ni 11.1 per nm² at 2.85–3.41 Å, La–Ge 11.1 per nm² at 2.95–3.41 Å", "structure": {"cell_A": [[0.0, 7.165, 0.0], [-7.573, 0.0, 0.0], [0.0, 0.0, 40.32]], "symbols": "Ni Ni Ge Ge Ni Ni Ni Ni Ge Ge Ni Ni Ni Ni Ge Ge Ni Ni Ni Ni Ge Ge Ni Ni Ni Ni Ge Ge Ni Ni Ni Ni Ge Ge Ni Ni Ni Ni Ge Ge Ni Ni Ni Ni Ge Ge Ni Ni Ni Ni Ge Ge Ni Ni Ni Ni Ge Ge Ni Ni Mg Mg La Mg Mg Mg La Mg Mg Mg La Mg Mg Mg La Mg Mg Mg La Mg Mg Mg La Mg Mg Mg La Mg Mg Mg La Mg", "substrate_atoms": 60, "positions_from_the_learned_potential_A": [[-2.84, 4.96, 6.91], [-2.84, 0.34, 7.58], [-2.84, 2.66, 7.38], [-0.94, 6.24, 7.37], [-0.94, 3.95, 8.12], [-0.94, 1.53, 8.7], [-2.84, 5.56, 9.24], [-2.84, 3.07, 9.78], [-2.84, 0.72, 9.95], [-0.94, 4.36, 10.39], [-0.94, 6.69, 10.61], [-0.95, 2.03, 11.24], [-2.84, 5.1, 11.71], [-2.84, 0.43, 12.32], [-2.84, 2.77, 12.52], [-0.95, 6.35, 12.92], [-0.95, 4.01, 13.11], [-0.96, 1.5, 13.74], [-2.84, 5.63, 14.21], [-2.84, 3.12, 14.86], [-2.84, 0.76, 15.07], [-0.95, 4.38, 15.45], [-0.95, 6.7, 15.74], [-0.88, 2.03, 16.22], [-2.84, 5.2, 16.75], [-2.84, 0.43, 17.42], [-2.84, 2.77, 17.43], [-0.96, 6.39, 18.18], [-0.89, 4.06, 17.89], [-1.02, 1.68, 18.74], [-6.63, 4.96, 6.91], [-6.62, 0.34, 7.58], [-6.62, 2.66, 7.38], [-4.73, 6.24, 7.37], [-4.73, 3.95, 8.12], [-4.73, 1.53, 8.7], [-6.62, 5.56, 9.24], [-6.63, 3.07, 9.78], [-6.62, 0.72, 9.95], [-4.73, 4.36, 10.39], [-4.73, 6.69, 10.61], [-4.73, 2.03, 11.24], [-6.63, 5.1, 11.71], [-6.63, 0.43, 12.32], [-6.63, 2.77, 12.52], [-4.73, 6.35, 12.92], [-4.73, 4.01, 13.11], [-4.72, 1.5, 13.74], [-6.63, 5.65, 14.2], [-6.63, 3.14, 14.82], [-6.63, 0.77, 15.02], [-4.73, 4.38, 15.45], [-4.73, 6.7, 15.74], [-4.8, 2.03, 16.22], [-6.63, 5.2, 16.7], [-6.62, 0.4, 17.36], [-6.63, 2.68, 17.78], [-4.71, 6.39, 18.19], [-4.78, 4.06, 17.88], [-4.66, 1.69, 18.74], [-0.95, 2.33, 33.41], [-0.94, 5.92, 33.41], [-6.62, 4.12, 31.41], [-2.84, 4.12, 31.42], [-0.95, 5.91, 29.54], [-0.94, 2.33, 29.54], [-2.84, 4.11, 27.69], [-6.63, 4.11, 27.69], [-0.95, 2.32, 25.79], [-0.95, 5.91, 25.79], [-6.63, 4.08, 23.87], [-2.84, 4.1, 24.0], [-1.04, 5.86, 22.17], [-1.05, 2.41, 21.94], [-2.85, 4.31, 19.95], [-6.62, 4.12, 20.12], [-4.74, 5.91, 33.41], [-4.73, 2.33, 33.41], [-2.84, 0.54, 31.41], [-6.62, 0.54, 31.42], [-4.73, 2.33, 29.54], [-4.72, 5.91, 29.54], [-6.63, 0.53, 27.69], [-2.84, 0.53, 27.69], [-4.73, 5.91, 25.79], [-4.73, 2.32, 25.79], [-2.84, 0.57, 23.96], [-6.63, 0.54, 23.94], [-4.63, 2.4, 21.94], [-4.65, 5.86, 22.17], [-6.63, 0.48, 20.33], [-2.84, 0.58, 20.28]], "relaxed_positions_A": [[-2.84, 4.96, 6.91], [-2.84, 0.34, 7.58], [-2.84, 2.66, 7.38], [-0.94, 6.24, 7.37], [-0.94, 3.95, 8.12], [-0.94, 1.53, 8.7], [-2.84, 5.56, 9.24], [-2.84, 3.07, 9.78], [-2.84, 0.72, 9.95], [-0.94, 4.36, 10.39], [-0.94, 6.69, 10.61], [-0.95, 2.03, 11.24], [-2.84, 5.1, 11.71], [-2.84, 0.43, 12.32], [-2.84, 2.77, 12.52], [-0.95, 6.35, 12.92], [-0.95, 4.01, 13.11], [-0.96, 1.49, 13.77], [-2.84, 5.67, 14.23], [-2.84, 3.14, 14.86], [-2.84, 0.78, 15.09], [-0.94, 4.39, 15.47], [-0.95, 6.71, 15.75], [-0.87, 2.08, 16.24], [-2.84, 5.15, 16.75], [-2.84, 0.44, 17.41], [-2.84, 2.78, 17.47], [-0.99, 6.41, 18.18], [-0.89, 4.08, 17.96], [-1.04, 1.66, 18.73], [-6.63, 4.96, 6.91], [-6.62, 0.34, 7.58], [-6.62, 2.66, 7.38], [-4.73, 6.24, 7.37], [-4.73, 3.95, 8.12], [-4.73, 1.53, 8.7], [-6.62, 5.56, 9.24], [-6.63, 3.07, 9.78], [-6.62, 0.72, 9.95], [-4.73, 4.36, 10.39], [-4.73, 6.69, 10.61], [-4.73, 2.03, 11.24], [-6.63, 5.1, 11.71], [-6.63, 0.43, 12.32], [-6.63, 2.77, 12.52], [-4.73, 6.35, 12.92], [-4.73, 4.01, 13.11], [-4.72, 1.49, 13.77], [-6.63, 5.7, 14.23], [-6.63, 3.15, 14.8], [-6.63, 0.79, 15.07], [-4.74, 4.39, 15.47], [-4.73, 6.71, 15.75], [-4.81, 2.08, 16.24], [-6.63, 5.18, 16.72], [-6.63, 0.41, 17.39], [-6.63, 2.69, 17.86], [-4.7, 6.41, 18.18], [-4.79, 4.08, 17.96], [-4.65, 1.66, 18.73], [-0.95, 2.29, 33.53], [-0.94, 5.88, 33.54], [-6.63, 4.09, 31.53], [-2.84, 4.08, 31.54], [-0.95, 5.88, 29.66], [-0.94, 2.3, 29.66], [-2.84, 4.08, 27.81], [-6.63, 4.08, 27.81], [-0.95, 2.29, 25.92], [-0.95, 5.87, 25.92], [-6.63, 4.06, 23.98], [-2.84, 4.07, 24.09], [-1.03, 5.82, 22.24], [-1.0, 2.34, 22.05], [-2.84, 4.23, 20.03], [-6.63, 4.01, 20.25], [-4.74, 5.88, 33.53], [-4.73, 2.3, 33.54], [-2.84, 0.51, 31.53], [-6.62, 0.5, 31.54], [-4.73, 2.29, 29.66], [-4.72, 5.88, 29.66], [-6.63, 0.5, 27.81], [-2.84, 0.5, 27.81], [-4.73, 5.87, 25.92], [-4.73, 2.29, 25.92], [-2.84, 0.52, 24.04], [-6.63, 0.5, 24.02], [-4.69, 2.34, 22.05], [-4.65, 5.82, 22.24], [-6.63, 0.38, 20.34], [-2.84, 0.61, 20.34]], "largest_force_eV_per_A": 0.026}, "run_times": ["structure search with the learned potential PET-MAD and D3 (92 atoms): 182 s on 16 vCPUs (Intel Xeon).", "r²SCAN+rVV10 relaxation of a slab in our DFT code, 5 runs (32 to 92 atoms): 30 to 276 s each on 16 vCPUs (Intel Xeon).", "r²SCAN+rVV10 single point of a slab in our DFT code, 5 runs (32 to 92 atoms): 78 to 329 s each on 16 vCPUs (Intel Xeon)."]}